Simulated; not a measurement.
{"formula": "Ta5GeSi2", "space_group": "I4/mcm", "property": "electric field gradients and quadrupole couplings", "method": {"name": "r²SCAN", "program": "dft", "known_error": "In our tests on 74 crystals, 83 quadrupole couplings of various elements lay typically 10% from the measured ones, and within 25% four times in five, though small ones can be far off."}, "notes": ["The gradients are for atoms at rest. Vzz is the tensor's principal value of largest size. A coupling is the size of eQVzz/h, for the isotope's tabulated quadrupole moment Q (Stone, IAEA, INDC(NDS)-0833, 2021). A site's number counts its element's sites in the structure's order.", "Spin–orbit coupling is left out, which can move the gradients at and beside Ta. In our tests it moved some heavy elements' by next to nothing, and Bi's in Bi₂Se₃ by over half."], "caution": "Some of these results are doubtful; see the notes after them.", "values": {"sites": {"Ta1": {"Vzz_1e21_V_per_m2": 14.4, "asymmetry": 0.0, "isotope": "181Ta", "quadrupole_coupling_size_MHz": 1101, "highest_NQR_line_MHz": 236}, "Ta2": {"Vzz_1e21_V_per_m2": 9.79, "asymmetry": 0.93, "isotope": "181Ta", "quadrupole_coupling_size_MHz": 750, "highest_NQR_line_MHz": 146}, "Ge": {"Vzz_1e21_V_per_m2": 4.63, "asymmetry": 0.0, "Vzz_axis": "along c (towards a neighbouring Ta)", "isotope": "73Ge", "quadrupole_coupling_size_MHz": 22.0, "highest_NQR_line_MHz": 3.66}, "Si": {"Vzz_1e21_V_per_m2": 2.28, "asymmetry": 0.49}}}, "structure": {"cell": {"a": 6.562, "c": 11.891}, "sites": [["Ta", "4c", 0, 0, 0], ["Ta", "16l", 0.1637, 0.6637, 0.1487], ["Ge", "4a", 0, 0, 0.25], ["Si", "8h", 0.3697, 0.8697, 0]], "relaxed_in": "r²SCAN", "starting_structure": "a calculated one, made by putting other elements into a structure from the Materials Project or the Crystallography Open Database and relaxing it with the learned potential PET-OMat"}, "ground_state": {"method": "r²SCAN", "program": "dft", "energy_above_hull_meV_per_atom": 0, "magnetic_order": "none"}, "notes_on_the_results": {"notes": ["By Löwdin's projections, Ge's p orbital along the axis of Vzz holds 1.03 electrons, and the two across it 1.06 each on average. These counts move charge from anions to cations, so they compare only between sites with like neighbours, and to about 0.03 electron. In our tests an imbalance of under 0.2 electron followed the gradient poorly.", "At Ta1, Ta2 and Si, a coarser mesh of k-points may change the gradient by up to a quarter, or by 0.04 × 10²¹ V/m² where it is small.", "Where the asymmetry is near 1, Vzz's sign and axis say little."]}, "run_times": {"this_property": ["r²SCAN single point with electric field gradients, 2 runs (16 atoms): 7 s (432 k-points) and 11 s (800 k-points) on 16 vCPUs (AMD EPYC).", "r²SCAN single point (16 atoms, 432 k-points): 12 s on 16 vCPUs (AMD EPYC).", "Together these used 8.0 vCPU-minutes."]}}